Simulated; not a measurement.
{"formula": "Tl2MnBr3Cl", "space_group": "Immm", "property": "orbital make-up of the electronic states", "method": {"name": "r²SCAN+U+rVV10 (U = 1.7 eV on Mn), with Löwdin's projections of the states", "program": "our DFT code", "known_error": "In our tests on eleven compounds of Cr to Ni, VASP's U, which acts on other orbitals than our DFT code's, gave the d states 1 to 9 points more of the valence edge, in one made the lowest empty state another band's, and moved the d states' centre up by up to 0.4 eV and the anion's p down by up to 0.6 in the five where those were compared, while another choice of orbitals often changes a share by 10 to 60% of itself."}, "notes": ["Our DFT code projects the states on free atoms' orbitals, made orthogonal by Löwdin's method, and our own script averages over energy, so counts and shares are approximate.", "A shell's centre is the mean energy of the middle 80% of its filled states, over all its element's atoms, and its marks are the means around their 10% and 90% points. Its count includes its share of the bonds, so a formally empty shell has one too.", "The U lowers the filled states of the shell that it acts on and raises the empty ones, so these figures depend on its size.", "The shares of the highest filled and the lowest empty state are means over any states that are degenerate with them. Those within 0.3 eV can differ, since a flatter band nearby can outweigh that state.", "The rest of the states lies in shells that aren't named, such as most elements' outer s, or in no orbital, as between the atoms. Most metals' empty p shells aren't projected on, so their neighbours' counts and shares take in part of that weight.", "These states are calculated without spin–orbit coupling, which would split Br 4p and Tl 6p.", "The remaining notes are on the crystal's structure and ground state.", "In our tests on five chlorides and bromides, the gap in r²SCAN with a U was up to 1.5 eV too narrow.", "With spin–orbit coupling a gap in r²SCAN+U+rVV10 is usually too narrow, so it needn't be nearer the real one than the gap without.", "r²SCAN+U+rVV10 can choose the wrong magnetic order, or give one to a crystal that really has none."], "structure": {"cell": {"a": 4.932, "b": 5.235, "c": 16.539}, "sites": [["Tl", "4i", 0, 0, 0.3582], ["Mn", "2a", 0, 0, 0], ["Br", "2d", 0.5, 0, 0.5], ["Br", "4i", 0, 0, 0.1633], ["Cl", "2b", 0, 0.5, 0.5]], "relaxed_in": "r²SCAN+U+rVV10 (U = 1.7 eV on Mn)", "starting_structure": "a calculated one from the Alexandria database"}, "values": {"filled_shells": {"Tl 6s": {"electrons_per_atom": 2.0, "centre_eV": -3.46, "lower_mark_eV": -4.7, "upper_mark_eV": -0.6}, "Tl 6p": {"electrons_per_atom": 0.8, "centre_eV": null, "lower_mark_eV": null, "upper_mark_eV": -1.0}, "Mn 3d": {"electrons_per_atom": 5.2, "centre_eV": -2.97, "lower_mark_eV": -4.4, "upper_mark_eV": -0.8}, "Br 4p": {"electrons_per_atom": 5.5, "centre_eV": -1.61, "lower_mark_eV": -4.0, "upper_mark_eV": -0.6}, "Cl 3p": {"electrons_per_atom": 5.6, "centre_eV": -2.58, "lower_mark_eV": -4.7, "upper_mark_eV": -0.9}}, "shares_within_0.3_eV_of_the_valence_band_top_percent": {"Br 4p": 58, "Mn 3d": 19, "Tl 6s": 10, "Cl 3p": 7, "Tl 6p": 2, "the rest": 2}, "shares_within_0.3_eV_of_the_conduction_band_bottom_percent": {"Tl 6p": 76, "Mn 3d": 7, "Br 4p": 3, "Tl 6s": 1, "Cl 3p": 1, "the rest": 13}, "shares_of_the_highest_filled_state_percent": {"Br 4p": 59, "Mn 3d": 17, "Tl 6s": 12, "Cl 3p": 8, "Tl 6p": 2, "the rest": 2}, "shares_of_the_lowest_empty_state_percent": {"Tl 6p": 86, "Br 4p": 2, "the rest": 11}}, "ground_state": {"method": "r²SCAN+U+rVV10", "program": "our DFT code", "energy_above_hull_meV_per_atom": 30, "magnetic_order": "antiferromagnetic"}, "notes_on_the_results": {"notes": ["Part of Tl 6p lies far down, among the s bands, which pull its lower mark down to −14.2 eV, and can pull its centre too, which comes out at −4.11 eV, so neither is given as a value.", "Energies are from the valence-band top, and states are counted down to −12 eV, or −17 for Tl 6s, Tl 6p, Br 4p and Cl 3p. A shell may have gaps between its marks, so its centre is a mean and needn't be a level. Weight in a distant band can pull a mark far out, and the centre too."]}, "run_times": {"this_property": ["Our DFT code, r²SCAN+U+rVV10 single point with density of states (14 atoms, 4×4×4 k-mesh, 648-point k-mesh for the density of states, spin-polarised): 59 s on 16 vCPUs (AMD EPYC)."]}}